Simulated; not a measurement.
{"material": "amorphous SiO₂/largely crystalline HfO₂ with an oxide layer of 75% Nb and 25% Y", "family": "dipole layers between amorphous silica and largely crystalline hafnia", "design": {"dopant": "Y", "codopant": "Nb", "share": 75}, "added_cations_1e14_per_cm2": {"Nb": 5.44, "Y": 1.81}, "method": "Learned potentials made this structure. NEP89 quenched the two films, and PET-MAD relaxed them, and then, with every mass set to 25 u, melted the middle of the stack at 5000 K, held it at 3200 K for 4.5 ps, cooled it to 1400 K in 9 ps and then to 100 K, and relaxed it. r²SCAN at 500 eV (PAW, Γ point, dipole correction) then relaxed it for up to 12 steps, towards 0.12 eV/Å. Atoms tagged 0 stayed where the potentials put them, and those tagged 2 moved as one body. The undoped stacks' and crystalline oxides' values were calculated beforehand in the DFT code, with the same PAW files. A threshold shift is the vacuum step of a blank, which is the same stack with a layer of HfO₂, less this stack's.", "check_against_measurements": "This method missed its check: for six elements, differences between mean shifts were 0.32 V off, where 0.25 was allowed and predicting no change gives 0.44. That supports a large change's direction, and not its size. The other quantities are unchecked. No measured shift was compared for Nb. Measured with Y alone, in other stacks: −0.14 V for 0.1 nm of its oxide, and −0.22 V for 0.7 nm (Zheng et al., IEEE Transactions on Electron Devices, 2022).", "limits": "There is no silicon channel, gate metal or fixed charge, and the layer was put at the interface by hand. The potentials have no explicit long-range electrostatics. PET-MAD's energies favour large dipoles more than r²SCAN's do, so it probably exaggerates differences between layers. The slab's free faces can set its gap. The melt's height is fixed by an assumed volume for each oxide, which the added thickness mostly repeats.", "note": "This is one small glass. Its step scatters from glass to glass by 0.6 to 1.2 V, depending on the layer, so only the mean of many is a prediction. A state's shares are as the DFT code divides it among the atoms, and another division would give other shares.", "zero_of_the_shifts": "The blank only adds HfO₂ to HfO₂, which should shift nothing, yet its vacuum step lies 0.26 ± 0.05 V from that of the stack with no layer, for an unknown cause. So the zero of these shifts is unsure by about that much, and those from the blank were mostly more negative than the measured ones. This layer's mean shift is negative from the blank and positive from the stack with no layer, so the calculation doesn't show which way it moves a threshold.", "threshold_shift_of_all_cells_V": {"mean": -0.268, "standard_error": 0.062, "cells": 126, "mean_from_the_stack_with_no_layer": 0.007}, "r2SCAN": {"vacuum_step_hafnia_less_silica_eV": -1.303, "slab_gap_eV": 2.883, "highest_filled_state_shares": {"O": 0.95, "Si": 0.02, "Hf": 0.01, "Nb": 0.01, "Y": 0.01}, "lowest_empty_state_shares": {"O": 0.32, "Si": 0.0, "Hf": 0.05, "Nb": 0.63, "Y": 0.0}, "threshold_shift_V": -0.115, "largest_force_left_eV_per_angstrom": 0.201, "dopants": {"Nb": {"effective_coordination_number": 5.05, "oxygen_bond_angstrom": 1.937, "share_of_its_oxygens_on_Si": 0.34, "share_of_its_oxygens_on_Hf": 0.55}, "Y": {"effective_coordination_number": 5.86, "oxygen_bond_angstrom": 2.27, "share_of_its_oxygens_on_Si": 0.29, "share_of_its_oxygens_on_Hf": 0.64}}, "Si_O_Si_bridges": 39, "oxygens_on_one_Si": 18, "O_O_bonds": 0}, "structure_from_the_learned_potentials": {"cell_angstrom": [10.5, 10.5, 30.0], "elements": "O O O O O O Si O O O O O Si Si O O Si O O Si O O Si Si O O O Si O Si Si O O O O O Si O O O Si O O Si Si Si O Si Si Si Si Si O O Si Si O O O O O Si O O Si O O O O O O O Hf O Hf Hf O Hf Hf Hf O Hf O O O O O O O Hf Hf O Hf Hf O O O O Hf O O O Hf O O O O Hf O O O O O Hf O O O Hf Hf Hf O Hf O O O Hf Hf O O O O O O O O O O Hf Hf O O O Hf O Nb O Nb O O O O O Y Nb Nb O O O O O O Nb O O O Y O O O Nb", "tags": "11011101000011110100001111110101011001101010001011111001111110011000000121112121222212212121211121221121211211122111211112222122112212222121112211111111111111111111111111", "positions_angstrom": [[10.3, 0.547, 13.24], [4.918, 0.678, 13.801], [5.738, 10.232, 6.441], [9.059, 7.022, 14.104], [2.754, 5.016, 12.336], [4.952, 1.288, 10.5], [6.43, 6.566, 7.67], [0.091, 5.919, 11.767], [1.25, 0.537, 7.554], [0.655, 1.933, 5.434], [3.642, 8.702, 6.88], [6.142, 5.999, 9.191], [4.14, 6.648, 15.624], [5.211, 6.967, 10.149], [10.04, 1.417, 9.247], [7.051, 3.141, 14.635], [0.728, 7.141, 8.071], [2.261, 1.698, 9.65], [9.621, 7.134, 5.524], [8.644, 1.46, 8.409], [10.139, 5.967, 7.828], [3.02, 0.403, 5.762], [4.307, 5.34, 12.733], [3.47, 1.297, 14.12], [7.963, 6.958, 17.554], [7.213, 10.46, 11.109], [8.165, 7.861, 11.538], [1.597, 6.158, 12.369], [0.461, 9.756, 5.329], [6.484, 7.543, 17.264], [0.999, 1.764, 8.591], [4.905, 6.137, 11.468], [2.16, 6.698, 7.418], [1.121, 7.722, 9.546], [6.922, 2.382, 12.003], [4.944, 6.432, 6.955], [1.363, 0.512, 5.938], [7.512, 2.096, 9.486], [2.3, 7.484, 11.759], [7.773, 0.113, 8.183], [3.581, 0.672, 9.807], [8.379, 9.39, 6.012], [4.427, 6.239, 14.088], [7.14, 9.61, 7.069], [4.124, 10.233, 6.819], [3.674, 7.267, 7.59], [5.414, 6.448, 16.657], [10.28, 2.947, 6.419], [1.875, 8.632, 10.672], [6.914, 8.959, 11.652], [1.193, 10.37, 12.826], [6.616, 1.43, 10.721], [1.225, 6.22, 13.949], [0.056, 8.493, 7.475], [9.87, 8.713, 6.022], [6.749, 3.567, 13.078], [6.011, 1.03, 16.379], [0.849, 9.642, 11.415], [5.214, 4.041, 12.928], [6.437, 8.904, 13.176], [2.421, 0.953, 12.884], [9.252, 5.818, 6.472], [8.962, 2.128, 6.957], [5.852, 8.368, 10.579], [9.636, 0.531, 14.714], [9.746, 4.379, 5.828], [3.961, 7.389, 9.185], [6.796, 8.162, 7.733], [7.65, 5.815, 6.877], [4.055, 0.388, 8.312], [0.745, 3.134, 7.734], [3.084, 9.698, 10.342], [5.125, 6.734, 23.141], [8.617, 1.811, 20.936], [6.28, 10.104, 14.778], [8.856, 5.328, 18.501], [5.124, 2.85, 24.614], [6.902, 8.411, 20.585], [3.374, 4.146, 24.244], [1.952, 0.566, 18.967], [1.625, 2.851, 24.617], [6.876, 9.397, 24.242], [10.375, 0.367, 22.856], [6.874, 2.896, 22.66], [1.65, 9.208, 13.884], [5.127, 8.102, 24.612], [5.124, 0.042, 24.666], [1.547, 9.769, 17.513], [3.373, 2.895, 22.659], [1.635, 5.738, 19.469], [3.375, 9.396, 24.242], [3.705, 8.211, 15.69], [6.872, 4.146, 24.244], [10.485, 3.046, 20.548], [5.15, 9.593, 20.961], [8.856, 4.289, 20.412], [3.375, 0.368, 22.852], [8.561, 9.651, 20.914], [8.623, 6.732, 23.142], [10.378, 8.147, 22.656], [3.04, 5.585, 16.214], [9.545, 9.436, 18.747], [10.375, 9.394, 24.243], [1.79, 1.74, 20.885], [3.376, 5.619, 22.855], [1.704, 1.943, 17.533], [5.053, 1.714, 21.081], [1.624, 6.732, 23.14], [1.111, 3.905, 16.128], [9.951, 1.96, 15.377], [3.315, 4.516, 18.914], [8.625, 8.101, 24.613], [8.624, 0.043, 24.671], [7.001, 3.41, 20.544], [5.111, 4.271, 20.765], [6.821, 10.003, 19.11], [10.376, 2.894, 22.662], [10.32, 2.574, 17.184], [10.181, 8.356, 20.484], [3.403, 3.136, 20.547], [3.454, 2.791, 14.662], [5.126, 1.483, 23.142], [3.376, 8.146, 22.657], [1.624, 5.292, 24.667], [5.124, 5.292, 24.669], [4.995, 5.785, 19.342], [1.625, 1.482, 23.144], [8.626, 2.852, 24.617], [10.318, 9.825, 15.589], [5.12, 6.969, 21.016], [8.621, 5.292, 24.67], [6.873, 5.618, 22.854], [1.578, 7.025, 21.045], [6.878, 8.147, 22.656], [1.624, 8.101, 24.611], [6.877, 0.37, 22.854], [1.626, 0.042, 24.67], [3.291, 8.447, 20.534], [10.374, 4.146, 24.246], [3.777, 1.832, 18.96], [3.237, 7.02, 19.112], [5.942, 7.648, 18.81], [8.627, 1.484, 23.145], [10.372, 5.619, 22.856], [8.851, 6.39, 12.512], [3.708, 9.896, 19.048], [1.041, 5.719, 15.72], [9.913, 5.852, 16.58], [8.499, 7.096, 20.906], [5.538, 3.614, 17.035], [6.874, 5.016, 19.147], [8.537, 1.204, 17.508], [3.293, 3.239, 16.72], [2.06, 9.294, 15.751], [6.919, 2.617, 16.483], [10.42, 6.863, 18.997], [8.495, 3.716, 17.33], [7.74, 4.836, 12.688], [6.728, 1.964, 19.169], [6.647, 8.785, 16.296], [1.49, 9.473, 20.358], [5.217, 0.513, 19.597], [2.959, 0.424, 15.467], [10.387, 1.513, 19.165], [8.053, 0.325, 14.566], [9.736, 8.199, 16.922], [1.266, 7.53, 16.376], [1.65, 4.3, 20.887], [0.249, 4.208, 18.736], [8.537, 0.564, 19.274]]}, "structure_after_r2SCAN": {"cell_angstrom": [10.5, 10.5, 30.0], "elements": "O O O O O O Si O O O O O Si Si O O Si O O Si O O Si Si O O O Si O Si Si O O O O O Si O O O Si O O Si Si Si O Si Si Si Si Si O O Si Si O O O O O Si O O Si O O O O O O O Hf O Hf Hf O Hf Hf Hf O Hf O O O O O O O Hf Hf O Hf Hf O O O O Hf O O O Hf O O O O Hf O O O O O Hf O O O Hf Hf Hf O Hf O O O Hf Hf O O O O O O O O O O Hf Hf O O O Hf O Nb O Nb O O O O O Y Nb Nb O O O O O O Nb O O O Y O O O Nb", "tags": "11011101000011110100001111110101011001101010001011111001111110011000000121112121222212212121211121221121211211122111211112222122112212222121112211111111111111111111111111", "positions_angstrom": [[9.702, 0.643, 12.98], [4.296, 0.9, 13.607], [5.738, 10.232, 6.441], [9.174, 6.578, 14.116], [2.587, 5.186, 12.053], [4.925, 1.324, 10.464], [6.43, 6.566, 7.67], [-0.072, 6.016, 11.645], [1.25, 0.537, 7.554], [0.655, 1.933, 5.434], [3.642, 8.702, 6.88], [6.142, 5.999, 9.191], [3.459, 6.787, 15.504], [5.217, 7.006, 10.132], [10.039, 1.42, 9.244], [6.638, 3.321, 14.581], [0.728, 7.141, 8.071], [2.266, 1.756, 9.622], [9.621, 7.134, 5.524], [8.644, 1.46, 8.409], [10.139, 5.967, 7.828], [3.02, 0.403, 5.762], [4.08, 5.469, 12.654], [2.858, 1.523, 13.978], [7.251, 7.336, 17.373], [7.172, 10.524, 11.132], [8.034, 7.978, 11.852], [1.445, 6.322, 12.257], [0.461, 9.756, 5.329], [5.74, 7.85, 17.136], [0.999, 1.764, 8.591], [4.856, 6.343, 11.531], [2.16, 6.698, 7.418], [1.104, 7.749, 9.53], [6.768, 2.45, 11.984], [4.944, 6.432, 6.955], [1.363, 0.512, 5.938], [7.508, 2.113, 9.479], [2.117, 7.712, 11.779], [7.773, 0.113, 8.183], [3.558, 0.716, 9.788], [8.379, 9.39, 6.012], [4.054, 6.258, 14.084], [7.14, 9.61, 7.069], [4.124, 10.233, 6.819], [3.674, 7.267, 7.59], [4.635, 6.693, 16.695], [10.28, 2.947, 6.419], [1.73, 8.784, 10.63], [6.75, 9.056, 11.673], [0.656, 10.561, 12.612], [6.573, 1.478, 10.699], [1.192, 6.396, 13.826], [0.056, 8.493, 7.475], [9.87, 8.713, 6.022], [6.466, 3.653, 13.002], [5.334, 1.267, 16.178], [0.589, 9.809, 11.173], [4.945, 4.129, 12.77], [5.962, 9.074, 13.054], [1.807, 1.2, 12.744], [9.252, 5.818, 6.472], [8.962, 2.128, 6.957], [5.94, 8.399, 10.442], [9.05, 0.661, 14.478], [9.746, 4.379, 5.828], [3.961, 7.389, 9.185], [6.796, 8.162, 7.733], [7.65, 5.815, 6.877], [4.055, 0.388, 8.312], [0.745, 3.134, 7.734], [2.993, 9.785, 10.357], [4.342, 7.167, 22.979], [7.822, 2.202, 20.758], [5.658, 10.346, 14.591], [8.113, 5.664, 18.32], [4.341, 3.283, 24.452], [6.138, 8.82, 20.433], [2.591, 4.579, 24.082], [1.181, 0.88, 18.756], [0.842, 3.284, 24.454], [6.093, 9.83, 24.08], [9.592, 0.8, 22.694], [6.091, 3.33, 22.498], [1.064, 9.412, 13.699], [4.344, 8.536, 24.45], [4.341, 0.476, 24.504], [0.81, 10.032, 17.32], [2.589, 3.329, 22.497], [0.87, 6.114, 19.299], [2.592, 9.83, 24.08], [3.019, 8.351, 15.446], [6.089, 4.58, 24.082], [9.733, 3.441, 20.364], [4.386, 10.021, 20.811], [8.084, 4.666, 20.245], [2.592, 0.802, 22.69], [7.79, 10.077, 20.763], [7.839, 7.166, 22.98], [9.595, 8.58, 22.493], [2.298, 5.798, 16.08], [8.826, 9.84, 18.634], [9.592, 9.827, 24.081], [1.014, 2.146, 20.705], [2.593, 6.052, 22.693], [0.951, 2.267, 17.343], [4.324, 2.142, 20.9], [0.841, 7.166, 22.978], [0.296, 4.211, 15.867], [9.426, 2.048, 15.197], [2.545, 4.879, 18.753], [7.842, 8.535, 24.451], [7.841, 0.476, 24.509], [6.212, 3.803, 20.352], [4.333, 4.68, 20.59], [6.057, 10.4, 18.949], [9.592, 3.327, 22.5], [9.575, 2.875, 16.948], [9.43, 8.76, 20.36], [2.622, 3.528, 20.37], [2.838, 3.023, 14.499], [4.343, 1.916, 22.979], [2.593, 8.579, 22.495], [0.841, 5.725, 24.505], [4.341, 5.726, 24.506], [4.228, 6.166, 19.148], [0.841, 1.916, 22.981], [7.843, 3.285, 24.454], [9.683, 9.918, 15.332], [4.324, 7.391, 20.847], [7.838, 5.725, 24.508], [6.09, 6.052, 22.692], [0.831, 7.429, 20.884], [6.095, 8.58, 22.494], [0.841, 8.534, 24.449], [6.094, 0.804, 22.692], [0.842, 0.475, 24.507], [2.538, 8.812, 20.369], [9.59, 4.58, 24.084], [3.008, 2.189, 18.794], [2.472, 7.4, 18.942], [5.234, 8.03, 18.682], [7.843, 1.917, 22.983], [9.589, 6.052, 22.694], [8.709, 6.331, 12.424], [2.955, 10.252, 18.887], [0.252, 6.018, 15.454], [9.264, 6.189, 16.608], [7.717, 7.519, 20.775], [4.785, 3.86, 16.837], [6.104, 5.373, 18.951], [7.792, 1.514, 17.317], [2.547, 3.555, 16.528], [1.424, 9.49, 15.558], [6.204, 2.851, 16.419], [9.65, 7.258, 18.916], [7.788, 4.024, 17.183], [7.508, 4.883, 12.552], [5.97, 2.365, 18.936], [5.787, 9.027, 16.089], [0.725, 9.868, 20.196], [4.443, 0.901, 19.439], [2.333, 0.63, 15.304], [9.613, 1.891, 18.988], [7.459, 0.505, 14.382], [9.156, 8.515, 16.92], [0.604, 7.758, 16.203], [0.886, 4.709, 20.742], [-0.48, 4.561, 18.594], [7.779, 0.95, 19.137]]}, "run_times": ["melt and quench of 2 cells with the learned potential PET-MAD, 64 runs (170 atoms): 3,307 to 7,091 s each on 4 vCPUs (AMD EPYC, Intel Xeon).", "r²SCAN relaxation, 127 runs (170 atoms): 112 to 1,051 s each on 16 vCPUs (AMD EPYC, Intel Xeon).", "HSE06 single point, 4 runs (170 atoms): 429 to 949 s each on 16 vCPUs (AMD EPYC, Intel Xeon)."]}